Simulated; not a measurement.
{"formula": "La2RhZn6", "space_group": "P-3m1", "property": "relaxed structure and formation energy", "method": {"name": "r²SCAN", "program": "dft", "known_error": "On alloys and other crystals with few anions or none in our tests, it missed measured formation enthalpies by 0.05 eV per atom and volumes by 1.5% on average. Its competing phases and elements may have used any of our builds. Put on one zero, their energies agreed within 0.13 meV per atom in nine of ten, but about one magnetic run in fifty ended in another state."}, "notes": ["A learned potential took the relaxation's first steps, and DFT finished it. No distortion of lower symmetry was looked for, except any that an order of spins or orbitals brings, so the crystal may be unstable against one.", "The hull is built from a list of measured and predicted phases of these elements, in the same method. Most of those were relaxed by a learned potential and then loosely by DFT, which in a few left the potential's cell as it was.", "In our tests the cohesive energies of 22 transition metals missed by 0.4 eV per atom on average, and a compound carries its elements' errors in proportion.", "The states at the Fermi level are averaged over about 0.1 eV.", "The formation energy is relative to double hcp La, fcc Rh and hcp Zn.", "Our list of phases has no other structure of this formula, so none was compared."], "values": {"formation_energy_eV_per_atom": -0.387, "energy_above_hull_meV_per_atom": 98, "cohesive_energy_eV_per_atom": 2.85, "band_gap_eV": 0.0, "states_at_fermi_level_per_eV_per_atom": 0.61, "unenhanced_sommerfeld_coefficient_mJ_per_K2_per_mol_of_atoms": 1.44, "density_g_per_cm3": 7.44, "volume_Å3_per_atom": 19.16, "magnetic_order": "none", "dimensions_of_bonding": 3, "is_polar": false, "nearest_neighbours_Å": {"Zn–Zn": 2.6, "Rh–Zn": 2.61, "La–Zn": 3.09}, "neighbours": {"La": "12 Zn (6 at 3.09, 3 at 3.32 and 3 at 3.39 Å), 3 Rh at 3.49 Å and 3 La at 3.85 Å", "Rh": "6 Zn at 2.61 Å and 6 La at 3.49 Å [icosahedron]", "Zn": "6 Zn (2 at 2.60, 2 at 2.84 and 2 at 2.99 Å), 1 Rh at 2.61 Å and 4 La (2 at 3.09, 1 at 3.32 and 1 at 3.39 Å)"}, "lowest_mixture_of_other_formulas": [{"formula": "LaZn4", "space_group": "Cmcm", "share_of_atoms": 0.556, "formation_energy_eV_per_atom": -0.372, "structure_is_from": "the Materials Project"}, {"formula": "LaRhZn2", "space_group": "Pnma", "share_of_atoms": 0.444, "formation_energy_eV_per_atom": -0.626, "structure_is_from": "our own calculations"}], "energy_above_that_mixture_meV_per_atom": 98}, "structure": {"cell": {"a": 5.833, "c": 5.853}, "sites": [["La", "2d", "1/3", "2/3", 0.1595], ["Rh", "1a", 0, 0, 0], ["Zn", "6i", 0.1709, 0.8291, 0.666]], "relaxed_in": "r²SCAN", "before_relaxation": {"source": "a calculated one from the Alexandria database", "space_group": "P-3m1", "cell": {"a": 5.914, "c": 5.832}, "sites": [["La", "2d", "1/3", "2/3", 0.1612], ["Rh", "1a", 0, 0, 0], ["Zn", "6i", 0.1729, 0.8271, 0.6674]]}}, "notes_on_the_results": {"notes": ["No lower state came from starting with parallel or opposed spins."]}, "run_times": {"relaxation_and_ground_state": ["The learned potential PET-MAD, first guess at the structure, which DFT may not use (9 atoms): 11 s on 4 vCPUs (Intel Xeon).", "r²SCAN single point, 8 runs (9 atoms): from 9 s (6×6×6 k-mesh, light settings) to 24 s (675 k-points) on 4 vCPUs (AMD EPYC), summing to 2.3 min.", "r²SCAN single point, 4 runs (18 atoms, spin-polarised, light settings): from 10 s to 18 s (both of those: 108 k-points) on 16 vCPUs, summing to 54 s.", "r²SCAN relaxation (9 atoms, 336 k-points, 6 steps): 11 s on 16 vCPUs (Intel Xeon).", "r²SCAN single point with band energies (9 atoms, 336 k-points, bands at 177 k-points): 11 s on 16 vCPUs (AMD EPYC).", "Together these used 30 vCPU-minutes."]}}